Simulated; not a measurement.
{"formula": "Sr2Ge3O8", "space_group": "C2/m", "property": "point defect", "of": {"defect": "Al on Ge's site", "site": ["Ge", "4h", 0, 0.2639, 0.5]}, "method": {"name": "HSE06 supercell at one k-point, with the atoms held where r²SCAN left them after a search in PBEsol, and corrected for its size", "program": "VASP 6.6.1, with our DFT code for the band gap and the permittivities, and pydefect 0.10.1 for the correction", "known_error": "Only two deep acceptors' levels were checked, which were 0.06 and 0.13 eV deeper than measured; it binds localised holes less deeply than our study in r²SCAN, by up to 2 eV in the widest gaps."}, "notes": ["Charges from +1 to −1 were calculated, in a supercell of 78 atoms whose images lie 9.9 Å apart. There, at one mean-value k-point, away from Γ, VASP relaxed eleven defect structures with PBEsol, and then, with r²SCAN, the best at each charge that the defect held. A relaxation stops, often at its first step in the second functional, once it is predicted to gain under 4 meV more in the first or 8 meV in the second, and that gain is counted. One that runs out of steps may have up to 50 meV left. The size correction (after Kumagai and Oba) uses a static permittivity of 8.1 to 15.4 by axis. Of two sites it is on the one that is lowest at a charge of −1, by 0.09 eV in PBEsol. Its other charges were started only there, and on another site its levels may differ.", "This Al has no valence electron left to give once the defect's charge is −1, so at +1 the further holes are on the host's atoms. Only the nearest neighbours are listed, so longer bonds may be left out.", "The remaining notes are on the crystal's structure and ground state.", "The gap in r²SCAN is typically 20 to 30% too narrow, by our tests."], "caution": "Some of these results are doubtful; see the notes after them.", "values": {"host_band_gap_eV": 4.67, "stable_charges": [1, -1], "transition_levels": [{"charges": "+1/-1", "above_valence_band_eV": 1.28, "below_conduction_band_eV": 3.39}]}, "structure": {"cell": {"a": 11.768, "b": 5.973, "c": 4.969, "beta": 109.83}, "sites": [["Sr", "4i", 0.2778, 0, 0.8312], ["Ge", "2a", 0, 0, 0], ["Ge", "4h", 0, 0.2639, 0.5], ["O", "4i", 0.0936, 0, 0.3969], ["O", "4i", 0.3983, 0, 0.5256], ["O", "8j", 0.0904, 0.218, 0.8828]], "relaxed_in": "r²SCAN", "starting_structure": "a calculated one from the Alexandria database"}, "ground_state": {"method": "r²SCAN", "program": "our DFT code", "energy_above_hull_meV_per_atom": 51, "magnetic_order": "none"}, "notes_on_the_results": {"notes": ["VASP then ran HSE06 on four of the defect's structures and on the perfect cell, with the atoms held. Those are the states that were stable in r²SCAN or might become so, and the hybrid hasn't tested any other charge. The valence-band top is the perfect cell's highest level, moved by r²SCAN's step from its k-point to the true top, and the gap of 4.7 eV is HSE06's by our DFT code.", "As the Fermi level rises through the gap, the defect's charge goes from +1 to −1. (+1/−1) lies 1.28 eV above the valence-band top and 3.39 eV below the conduction-band bottom. It takes more than one electron at once (negative U), and there the charge 0 lies 0.25 eV higher.", "Counting from the valence-band top, the study from r²SCAN's energies, in the same gap, has (+1/0) unsettled at 0.79 eV; (0/−1) at 1.57 eV. That study's energy at a charge of 0 isn't plain r²SCAN's, whose self-interaction tends to spread a carrier. The trapped hole's energy is taken from its orbital, as calculated in the same structure without that carrier.", "At a charge of −1, it has 6 O at 1.86 to 2.13 Å, where Ge had 6 O at 1.86 to 2.08 Å. At a charge of +1, it has 6 O at 1.77 to 2.18 Å, where Ge had 6 O at 1.86 to 2.08 Å, and lies 0.3 Å off the site, and one O atom has moved 1.2 Å off its site, and two O have formed a bond of 1.51 Å.", "At a charge of +1, HSE06 leaves a force of 0.8 eV/Å, net of any in the perfect cell, on an atom, so that state might gain up to some tenths of an eV by relaxing. With self-interaction taken out, the study in r²SCAN traps a hole 1.57 eV from the valence-band top, at a charge of 0. Methods can differ by half an eV or more on such a carrier, even on one structure.", "HSE06 often makes so wide a gap too narrow, by a few tenths of an eV or, in the widest, by over 2 eV, so levels may lie further from one edge or both than is given, and one just inside the true gap may be missed."]}, "run_times": {"this_property": ["Our DFT code, r²SCAN single point (13 atoms, 60 k-points): 10 s on 4 vCPUs (Intel Xeon).", "Our DFT code, HSE06 single point with band energies (13 atoms, 32 k-points, bands at 2 k-points): 39 s on 16 vCPUs (Intel Xeon).", "Our DFT code, r²SCAN single point with band energies (13 atoms, 135 k-points, bands at 4 k-points): 15 s on 4 vCPUs (Intel Xeon).", "Our DFT code, r²SCAN DFPT Γ-point phonons, permittivity and Born charges with their ground state (13 atoms, 60 k-points, further k-points of its own for the field's response): 25 s on 16 vCPUs (AMD EPYC).", "pydefect, finite-size charge corrections, 21 runs: 2 to 3 s each on 4 vCPUs, summing to 46 s.", "Its runs, timed or not, include those on the perfect crystal, and the semilocal search for the defect's structures."]}}